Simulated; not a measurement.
{"formula": "SrPdGaSn", "space_group": "R3m", "property": "optical response and colour of a metal", "method": {"name": "r²SCAN", "program": "dft", "known_error": "In our tests on 21 metals, its reflectance near 633 nm missed the measured one by 4 percentage points in the median, but by 19 to 28 in copper, TiN and AuAl₂, and in an earlier test by 38 in VN."}, "notes": ["The spectrum is that of independent particles, without local fields or spin–orbit coupling. The free electrons' damping isn't calculated, but taken as 0.1 eV. The transitions between bands are smeared by 0.1 eV, and their lifetimes, which would smooth peaks and dips, are left out.", "A reflectance is a flat surface's at normal incidence, and the colour is that of its mirror reflection in daylight. They and ε are means over polarisations. The film is free-standing and has that mean ε, and the sunlight is AM1.5G. The sphere is far smaller than the wavelength, and a value for a range is a mean over photon energy. The dip is the lowest clear local minimum from 390 to 750 nm, and its place is only rough.", "The lowest plasmon is taken as the first energy at which ε₁ rises through zero with an ε₂ under 2, or under 5 if that zero is sharp. The strongest peak of energy loss can lie far higher. Over 8 eV ε₁ often grazes zero, so the plasmon can be many eV wide, and another zero could have counted. Its energy hasn't been tested against measurement."], "structure": {"cell": {"a": 4.407, "c": 17.721}, "sites": [["Sr", "3a", 0, 0, 0], ["Pd", "3a", 0, 0, 0.1932], ["Ga", "3a", 0, 0, 0.5489], ["Sn", "3a", 0, 0, 0.7965]], "relaxed_in": "r²SCAN", "starting_structure": "a calculated one from the Alexandria database"}, "values": {"unscreened_plasma_energy_of_free_electrons_eV": 4.69, "least_unscreened_plasma_energy_over_polarisations_eV": 3.52, "polarisation_of_plasmon_and_onset": "across c", "lowest_plasmon_eV": 12.3, "interband_onset_eV": null, "reflectance_percent": {"450 nm": 35, "550 nm": 49, "633 nm": 54, "650 nm": 56}, "permittivity_at_633_nm": {"ε1": -5.4, "ε2": 11}, "dip_in_reflectance": {"wavelength_nm": 450, "reflectance_percent": 35}, "interband_ε2": {"0.5 eV": 25, "0.75 eV": 18, "1 eV": 17, "1.25 eV": 18, "1.5 eV": 22, "2 eV": 9.9, "3 eV": 8.8, "5 eV": 5.3}, "plasmonic_quality_−ε1/ε2_at_633_nm": 0.51, "colour_CIELAB": {"L*": 75, "a*": -2, "b*": 13, "C*": 13}, "sunlight_absorbed_by_an_opaque_piece_percent": 45, "daylight_through_a_10_nm_film_percent": 43, "width_of_hyperbolic_range_eV": 0.0, "absorption_of_a_small_sphere_in_water_um2_per_um3": {"400 to 700 nm": 24, "700 to 1350 nm": 6.8}, "mean_interband_ε2_from_800_to_2500_nm": 19}, "ground_state": {"method": "r²SCAN", "program": "dft", "energy_above_hull_meV_per_atom": 52, "magnetic_order": "none"}, "notes_on_the_results": {"notes": ["The free electrons' plasma energy is 4.69 eV (5.2 across c and 3.5 along c). The plasmon is given for light polarised across c, where the crystal conducts best. That polarisation's ε₁ first rises through zero at 2.71 eV, but with an ε₂ of 6.0 that is too damped to count as a plasmon. The lowest zero that is sharp, or has little loss, is the plasmon at 12.30 eV.", "Up to 8 eV, the mean ε₂ of the transitions between bands has local peaks of 23 at 1.4 eV, 11 at 3.9 eV and 5.6 at 6.4 eV. For light polarised across c, the ε₂ of the transitions between bands is already over 1 at 0.3 eV, the lowest energy that is looked at, so no onset is given. A clear window, in which it stays under 1 just above the plasmon, is looked for only where the plasmon lies under 5 eV.", "At 633 nm, by axis, ε is −8.5 + 12i across c and 0.80 + 7.0i along c. Depending on the polarisation, it reflects 63% across c and 34% along c, a contrast of 29 points.", "Between 0.5 and 5 eV, a small sphere of it in water absorbs with its most prominent peak at 2.58 eV, where its cross-section for each volume is 35 μm² per μm³ and ε is −2.3 + 5.8i for the polarisation that absorbs most. By 5 eV that cross-section has risen further, to 92. The sphere's plasmon needs ε₁ near −3.5 and a small ε₂.", "From 1.92 eV to 2.71 eV, ε₁ is negative for one polarisation and positive for another, and that is the widest of several such stretches. But to count as hyperbolic it has to be larger in size than ε₂ in both, and no such range is 0.05 eV wide. Within that stretch it comes nearest at 2.36 eV, where ε is −5.8 + 8.1i across c and 5.1 + 6.9i along c."]}, "run_times": {"this_property": ["r²SCAN single point with independent-particle optics (4 atoms, 675 k-points, 67 bands, k·p interpolation between the k-points): 54 s on 4 vCPUs (AMD EPYC)."]}}